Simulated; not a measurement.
{"formula": "C12H13ClN2O3", "space_group": "P2_1", "property": "orbital make-up of the electronic states", "method": {"name": "r²SCAN+rVV10, with Löwdin's projections of the states", "program": "our DFT code", "known_error": "In our tests on 61 crystals, our DFT code and VASP agreed within 0.05 eV on a centre and 1 point on a share nine times in ten, but another choice of orbitals often changes a share by 10 to 60% of itself, and typically moves a centre by 0.1 eV, or by 0.3 for an early metal's d and 0.7 for a metal's p."}, "notes": ["Our DFT code projects the states on free atoms' orbitals, made orthogonal by Löwdin's method, and our own script averages over energy, so counts and shares are approximate.", "A shell's centre is the mean energy of the middle 80% of its filled states, over all its element's atoms, and its marks are the means around their 10% and 90% points. Its count includes its share of the bonds, so a formally empty shell has one too.", "Energies are from the valence-band top, and states are counted down to −12 eV. A shell may have gaps between its marks, so its centre is a mean and needn't be a level. Weight in a distant band can pull a mark far out, and the centre too.", "The shares of the highest filled and the lowest empty state are means over any states that are degenerate with them. Those within 0.3 eV can differ, since a flatter band nearby can outweigh that state.", "The rest of the states lies in shells that aren't named, such as most elements' outer s, or in no orbital, as between the atoms.", "The remaining notes are on the crystal's structure and ground state.", "In a crystal of molecules, the gap in r²SCAN+rVV10 was typically 35 to 45% narrower than by G₀W₀ in our tests."], "caution": "Some of these results are doubtful; see the notes after them.", "structure": {"cell": {"a": 7.399, "b": 10.75, "c": 7.53, "beta": 90.91}, "sites": [["C", "2a", 0.0273, 0, 0.3324], ["C", "2a", 0.0316, 0.8734, 0.3715], ["C", "2a", 0.1099, 0.2975, 0.6848], ["C", "2a", 0.1195, 0.5498, 0.76], ["C", "2a", 0.123, 0.9259, 0.885], ["C", "2a", 0.16, 0.4305, 0.2568], ["C", "2a", 0.2574, 0.3482, 0.7763], ["C", "2a", 0.2656, 0.4752, 0.8132], ["C", "2a", 0.2708, 0.0154, 0.938], ["C", "2a", 0.3123, 0.483, 0.3462], ["C", "2a", 0.4223, 0.9473, 0.0375], ["C", "2a", 0.4264, 0.535, 0.9043], ["H", "2a", 0.0673, 0.8773, 0.9994], ["H", "2a", 0.1055, 0.1986, 0.657], ["H", "2a", 0.1386, 0.0597, 0.3736], ["H", "2a", 0.1211, 0.6485, 0.7905], ["H", "2a", 0.1445, 0.8346, 0.4455], ["H", "2a", 0.1703, 0.8577, 0.7882], ["H", "2a", 0.2148, 0.0889, 0.0215], ["H", "2a", 0.3233, 0.06, 0.8187], ["H", "2a", 0.3674, 0.2877, 0.8178], ["H", "2a", 0.3668, 0.9013, 0.1546], ["H", "2a", 0.3793, 0.5886, 1.0187], ["H", "2a", 0.4759, 0.8729, 0.9535], ["H", "2a", 0.4825, 0.6045, 0.8139], ["O", "2a", 0.0223, 0.497, 0.1994], ["O", "2a", 0.3388, 0.2784, 0.3211], ["O", "2a", 0.4296, 0.8829, 0.5388], ["N", "2a", 0.1758, 0.3097, 0.2407], ["N", "2a", 0.423, 0.3903, 0.3866], ["Cl", "2a", 0.3624, 0.6308, 0.3976]], "relaxed_in": "r²SCAN+rVV10", "starting_structure": "a measured one from the Crystallography Open Database"}, "values": {"filled_shells": {"C 2p": {"electrons_per_atom": 2.8, "centre_eV": -4.39, "lower_mark_eV": -9.1, "upper_mark_eV": -0.8}, "H 1s": {"electrons_per_atom": 0.7, "centre_eV": -4.81, "lower_mark_eV": -9.4, "upper_mark_eV": -2.1}, "O 2p": {"electrons_per_atom": 4.2, "centre_eV": -4.69, "lower_mark_eV": -9.2, "upper_mark_eV": -0.9}, "N 2p": {"electrons_per_atom": 2.8, "centre_eV": -5.41, "lower_mark_eV": -10.8, "upper_mark_eV": -0.6}, "Cl 3p": {"electrons_per_atom": 4.9, "centre_eV": -3.89, "lower_mark_eV": -7.5, "upper_mark_eV": -1.6}}, "shares_within_0.3_eV_of_the_valence_band_top_percent": {"C 2p": 73, "O 2p": 11, "N 2p": 9, "H 1s": 3, "Cl 3p": 3, "the rest": 1}, "shares_within_0.3_eV_of_the_conduction_band_bottom_percent": {"N 2p": 43, "O 2p": 27, "C 2p": 23, "Cl 3p": 3, "H 1s": 1, "the rest": 4}, "shares_of_the_highest_filled_state_percent": {"C 2p": 85, "H 1s": 6, "N 2p": 5, "O 2p": 3, "Cl 3p": 1}, "shares_of_the_lowest_empty_state_percent": {"N 2p": 42, "O 2p": 26, "C 2p": 24, "Cl 3p": 2, "H 1s": 1, "the rest": 5}}, "ground_state": {"method": "r²SCAN+rVV10", "program": "our DFT code", "energy_above_hull_meV_per_atom": 403, "magnetic_order": "none"}, "notes_on_the_results": {"notes": ["What a shell has below the lowest energy that is counted, as in the 2s bands of N, O and F, is left out, so its count can be short. That limit may run through a band here, so the marks and centres of N 2p may depend on it."]}, "run_times": {"this_property": ["Our DFT code, r²SCAN+rVV10 single point with density of states (62 atoms, 48 k-points, 384-point k-mesh for the density of states): 3.8 min on 16 vCPUs (Intel Xeon)."]}}